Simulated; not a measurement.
{"material": "amorphous SiO₂/largely crystalline HfO₂ with an oxide layer of 75% Dy and 25% Nb", "family": "dipole layers between amorphous silica and largely crystalline hafnia", "design": {"dopant": "Dy", "codopant": "Nb", "share": 25}, "added_cations_1e14_per_cm2": {"Dy": 5.44, "Nb": 1.81}, "method": "Learned potentials made this structure. NEP89 quenched the two films, and PET-MAD relaxed them, and then, with every mass set to 25 u, melted the middle of the stack at 5000 K, held it at 3200 K for 4.5 ps, cooled it to 1400 K in 9 ps and then to 100 K, and relaxed it. r²SCAN in our DFT code at 500 eV (PAW, Γ point, dipole correction) then relaxed it for up to 12 steps, towards 0.12 eV/Å. Atoms tagged 0 stayed where the potentials put them, and those tagged 2 moved as one body. The undoped stacks' and crystalline oxides' values were calculated beforehand in our DFT code, with the same PAW files. A threshold shift is the vacuum step of a blank, which is the same stack with a layer of HfO₂, less this stack's. The learned potential is poor for open 4f shells, so it melted Y in place of Dy, and only the DFT relaxation tells the two apart. There Dy is trivalent, with its 4f electrons held in the core, so their levels are left out of the gap.", "check_against_measurements": "This method missed its check: for six elements, differences between mean shifts were 0.32 V off, where 0.25 was allowed and predicting no change gives 0.44. That supports a large change's direction, and not its size. The other quantities are unchecked. Measured with Dy alone, in other stacks: about −0.25 V from a 1 nm cap, of which an unknown share reached the interface (Van Elshocht et al., Journal of Vacuum Science and Technology B 27, 209, 2009). No measured shift was compared for Nb.", "limits": "There is no silicon channel, gate metal or fixed charge, and the layer was put at the interface by hand. The potentials have no explicit long-range electrostatics. PET-MAD's energies favour large dipoles more than r²SCAN's do, so it probably exaggerates differences between layers. The slab's free faces can set its gap. The melt's height is fixed by an assumed volume for each oxide, which the added thickness mostly repeats.", "note": "This is one small glass. Its step scatters from glass to glass by 0.6 to 1.2 V, depending on the layer, so only the mean of many is a prediction. A state's shares are as our DFT code divides it among the atoms, and another division would give other shares.", "caution": "Some of these results are doubtful; see the notes after them.", "zero_of_the_shifts": "The blank only adds HfO₂ to HfO₂, which should shift nothing, yet its vacuum step lies 0.26 ± 0.05 V from that of the stack with no layer, for an unknown cause. So the zero of these shifts is unsure by about that much, and those from the blank were mostly more negative than the measured ones.", "threshold_shift_of_all_cells_V": {"mean": -0.32, "standard_error": 0.066, "cells": 128, "mean_from_the_stack_with_no_layer": -0.056}, "r2SCAN": {"vacuum_step_hafnia_less_silica_eV": -0.633, "slab_gap_eV": 3.996, "highest_filled_state_shares": {"O": 0.95, "Si": 0.0, "Hf": 0.05, "Nb": 0.0, "Dy": 0.0}, "lowest_empty_state_shares": {"O": 0.36, "Si": 0.01, "Hf": 0.06, "Nb": 0.54, "Dy": 0.02}, "threshold_shift_V": -1.37, "largest_force_left_eV_per_angstrom": 0.078, "dopants": {"Dy": {"effective_coordination_number": 5.73, "oxygen_bond_angstrom": 2.275, "share_of_its_oxygens_on_Si": 0.37, "share_of_its_oxygens_on_Hf": 0.57}, "Nb": {"effective_coordination_number": 3.97, "oxygen_bond_angstrom": 1.862, "share_of_its_oxygens_on_Si": 0.25, "share_of_its_oxygens_on_Hf": 0.25}}, "Si_O_Si_bridges": 43, "oxygens_on_one_Si": 10, "O_O_bonds": 0}, "structure_from_the_learned_potentials": {"cell_angstrom": [10.5, 10.5, 30.0], "elements": "O O Si O Si Si Si O O O O Si O O O O O O O Si O Si O Si O Si Si O O Si O Si O O O O O Si O O Si O Si Si O O Si O O O O Si Si O O O Si O Si O O O O O O O O Si O Si Si O Hf O O Hf O Hf O O Hf O Hf O O O O O Hf Hf O O Hf O O O O Hf O O Hf O O O O O O O Hf Hf O O O O Hf O Hf O Hf Hf O O Hf Hf Hf O O Hf O O Hf O Hf O O O O Hf O Hf O O O O O O Nb O O Dy O Dy Dy Nb O O Dy O O Dy O O Dy O O O", "tags": "0111000110110110100101010110110110111100010001011111101100011000100111012211111112222121122112112121121111221221212222211222112122222111221121211111111111111111111111", "positions_angstrom": [[1.367, 3.552, 9.249], [2.175, 3.387, 11.773], [6.985, 4.739, 9.695], [8.214, 4.641, 12.688], [2.68, 0.043, 7.454], [1.785, 3.06, 7.753], [7.221, 2.867, 6.138], [7.365, 8.722, 11.619], [9.177, 0.01, 10.847], [1.906, 1.447, 7.686], [6.782, 0.826, 11.312], [2.839, 6.766, 11.653], [5.672, 4.278, 8.841], [4.406, 6.786, 15.308], [2.215, 5.728, 10.595], [3.459, 10.0, 8.8], [3.937, 2.981, 15.433], [0.466, 3.497, 6.828], [2.461, 7.602, 8.78], [9.999, 3.056, 16.519], [6.526, 1.433, 5.737], [4.813, 6.544, 13.77], [8.234, 2.994, 7.49], [7.634, 10.073, 10.751], [9.153, 5.465, 6.76], [6.572, 4.675, 12.42], [9.168, 2.023, 13.717], [6.089, 9.77, 6.971], [10.02, 0.689, 13.984], [6.97, 8.348, 13.154], [8.081, 5.749, 9.079], [0.053, 9.709, 11.067], [7.97, 3.579, 10.349], [5.876, 3.805, 6.351], [2.054, 1.5, 14.084], [10.212, 8.54, 12.19], [6.34, 5.46, 11.029], [1.458, 4.287, 10.69], [10.291, 7.312, 8.073], [7.688, 7.738, 7.548], [4.943, 3.433, 7.662], [3.426, 9.454, 18.948], [8.811, 6.591, 7.881], [9.366, 3.856, 6.608], [3.839, 0.305, 6.306], [3.616, 8.015, 10.91], [5.399, 0.698, 6.703], [4.912, 1.11, 13.188], [10.461, 7.307, 14.763], [5.897, 3.195, 12.275], [7.76, 7.264, 14.02], [0.616, 8.074, 13.492], [9.101, 3.849, 11.486], [5.242, 8.067, 8.761], [10.384, 4.686, 11.04], [9.607, 2.527, 12.237], [3.756, 8.474, 9.332], [8.5, 3.417, 5.218], [6.584, 8.789, 8.138], [7.563, 1.827, 13.696], [1.758, 7.229, 12.749], [1.533, 9.385, 7.158], [3.312, 3.668, 7.451], [7.314, 9.8, 9.187], [5.405, 7.892, 13.121], [0.505, 9.265, 9.55], [5.182, 1.82, 7.893], [1.069, 0.38, 13.504], [3.465, 0.007, 15.836], [6.312, 1.592, 12.652], [1.046, 8.33, 8.336], [1.109, 0.182, 11.862], [8.393, 9.696, 23.247], [4.895, 0.631, 24.774], [7.121, 4.823, 16.058], [1.345, 10.46, 19.171], [1.379, 9.393, 20.918], [4.809, 5.575, 19.347], [8.348, 6.933, 20.096], [2.702, 1.2, 20.077], [9.967, 2.959, 20.698], [10.14, 5.564, 22.966], [1.389, 4.445, 23.251], [3.143, 0.308, 22.963], [3.141, 5.555, 22.956], [8.453, 9.868, 16.714], [10.143, 0.313, 22.955], [4.908, 7.02, 20.829], [1.426, 5.518, 19.514], [6.643, 7.031, 24.348], [1.391, 0.63, 24.776], [9.896, 4.675, 16.778], [4.853, 0.483, 19.474], [1.388, 3.072, 24.726], [8.308, 6.864, 16.967], [10.173, 4.398, 19.295], [4.888, 3.073, 24.729], [6.132, 6.507, 16.652], [3.141, 3.029, 22.769], [8.815, 2.298, 17.299], [8.663, 5.577, 18.564], [8.39, 5.884, 24.782], [6.903, 4.455, 19.016], [1.397, 3.974, 21.12], [3.067, 6.826, 18.927], [0.085, 1.481, 19.438], [10.142, 8.286, 22.769], [6.642, 8.285, 22.765], [6.639, 8.246, 20.465], [10.143, 7.034, 24.354], [4.892, 5.882, 24.771], [0.023, 6.848, 18.654], [10.143, 3.037, 22.768], [8.386, 4.216, 21.194], [3.143, 7.028, 24.344], [3.142, 8.281, 22.76], [10.144, 1.78, 24.349], [6.644, 0.312, 22.958], [6.643, 1.778, 24.353], [3.26, 2.952, 20.719], [8.31, 1.757, 20.662], [8.393, 0.63, 24.775], [1.392, 9.695, 23.247], [3.142, 1.778, 24.354], [10.016, 8.079, 20.575], [4.959, 4.302, 21.028], [8.392, 8.325, 24.721], [3.207, 8.128, 20.607], [4.891, 8.323, 24.718], [8.394, 3.072, 24.723], [4.892, 4.44, 23.25], [6.643, 5.56, 22.959], [8.392, 4.447, 23.253], [4.904, 5.107, 17.377], [1.394, 9.497, 17.326], [8.379, 9.253, 21.159], [1.394, 8.324, 24.72], [4.894, 9.694, 23.247], [4.828, 9.527, 21.098], [6.732, 3.026, 20.591], [1.394, 5.883, 24.777], [9.956, 9.408, 19.047], [6.637, 3.033, 22.772], [1.011, 2.376, 16.623], [7.041, 9.769, 13.966], [1.327, 9.4, 14.148], [6.822, 10.001, 15.829], [5.012, 1.814, 20.948], [6.374, 1.87, 18.853], [8.864, 5.588, 14.951], [5.692, 8.665, 16.485], [6.03, 3.17, 17.044], [3.605, 2.811, 13.213], [2.884, 1.696, 16.254], [3.859, 1.694, 17.858], [3.793, 5.903, 12.673], [3.374, 8.647, 16.854], [3.081, 4.296, 19.223], [6.209, 1.125, 16.181], [8.409, 0.632, 18.781], [6.523, 9.778, 19.171], [1.37, 6.855, 20.943], [10.046, 8.346, 16.971], [5.908, 5.314, 13.728], [9.561, 3.141, 14.852], [6.121, 7.036, 18.615]]}, "structure_after_r2SCAN": {"cell_angstrom": [10.5, 10.5, 30.0], "elements": "O O Si O Si Si Si O O O O Si O O O O O O O Si O Si O Si O Si Si O O Si O Si O O O O O Si O O Si O Si Si O O Si O O O O Si Si O O O Si O Si O O O O O O O O Si O Si Si O Hf O O Hf O Hf O O Hf O Hf O O O O O Hf Hf O O Hf O O O O Hf O O Hf O O O O O O O Hf Hf O O O O Hf O Hf O Hf Hf O O Hf Hf Hf O O Hf O O Hf O Hf O O O O Hf O Hf O O O O O O Nb O O Dy O Dy Dy Nb O O Dy O O Dy O O Dy O O O", "tags": "0111000110110110100101010110110110111100010001011111101100011000100111012211111112222121122112112121121111221221212222211222112122222111221121211111111111111111111111", "positions_angstrom": [[1.367, 3.552, 9.249], [2.158, 3.433, 11.768], [6.99, 4.733, 9.691], [8.251, 4.654, 12.654], [2.68, 0.043, 7.454], [1.785, 3.06, 7.753], [7.221, 2.867, 6.138], [7.469, 8.666, 11.565], [9.209, 0.04, 10.823], [1.906, 1.447, 7.686], [6.808, 0.786, 11.302], [2.832, 6.755, 11.599], [5.672, 4.278, 8.841], [4.384, 6.864, 15.164], [2.204, 5.746, 10.523], [3.459, 10.0, 8.8], [4.032, 3.077, 15.275], [0.466, 3.497, 6.828], [2.461, 7.602, 8.78], [10.114, 3.102, 16.41], [6.526, 1.433, 5.737], [4.814, 6.552, 13.658], [8.234, 2.994, 7.49], [7.679, 10.054, 10.741], [9.153, 5.465, 6.76], [6.61, 4.663, 12.41], [9.259, 2.019, 13.649], [6.089, 9.77, 6.971], [10.131, 0.694, 13.914], [6.986, 8.336, 13.09], [8.081, 5.749, 9.079], [0.089, 9.754, 11.048], [7.985, 3.573, 10.313], [5.876, 3.805, 6.351], [2.165, 1.535, 13.996], [10.274, 8.583, 12.159], [6.352, 5.447, 11.021], [1.449, 4.311, 10.673], [10.291, 7.312, 8.073], [7.688, 7.738, 7.548], [4.943, 3.433, 7.662], [3.495, 9.55, 18.742], [8.811, 6.591, 7.881], [9.366, 3.856, 6.608], [3.839, 0.305, 6.306], [3.594, 8.039, 10.903], [5.399, 0.698, 6.703], [4.95, 1.118, 13.158], [10.484, 7.38, 14.695], [5.996, 3.166, 12.254], [7.699, 7.269, 14.052], [0.685, 8.109, 13.44], [9.119, 3.856, 11.444], [5.242, 8.067, 8.761], [10.379, 4.727, 11.0], [9.644, 2.528, 12.157], [3.756, 8.474, 9.332], [8.5, 3.417, 5.218], [6.584, 8.789, 8.138], [7.655, 1.799, 13.668], [1.768, 7.169, 12.724], [1.533, 9.385, 7.158], [3.312, 3.668, 7.451], [7.314, 9.8, 9.187], [5.435, 7.862, 12.958], [0.505, 9.265, 9.55], [5.182, 1.82, 7.893], [1.185, 0.404, 13.436], [3.538, 0.083, 15.806], [6.376, 1.551, 12.654], [1.046, 8.33, 8.336], [1.18, 0.222, 11.791], [8.458, 9.782, 23.026], [4.96, 0.718, 24.553], [7.225, 4.841, 15.903], [1.408, 10.529, 18.965], [1.445, 9.478, 20.708], [4.871, 5.66, 19.13], [8.394, 7.013, 19.931], [2.765, 1.288, 19.837], [10.034, 3.03, 20.498], [10.205, 5.65, 22.744], [1.453, 4.531, 23.03], [3.208, 0.394, 22.741], [3.206, 5.642, 22.735], [8.503, 9.93, 16.556], [10.208, 0.4, 22.733], [4.961, 7.103, 20.61], [1.49, 5.602, 19.318], [6.707, 7.118, 24.126], [1.455, 0.716, 24.554], [10.048, 4.726, 16.623], [4.927, 0.575, 19.274], [1.453, 3.158, 24.504], [8.378, 6.871, 16.827], [10.253, 4.459, 19.101], [4.952, 3.16, 24.508], [6.235, 6.571, 16.45], [3.205, 3.116, 22.548], [8.921, 2.362, 17.186], [8.719, 5.629, 18.449], [8.454, 5.97, 24.56], [6.933, 4.53, 18.816], [1.468, 4.062, 20.904], [3.121, 6.936, 18.696], [0.137, 1.523, 19.286], [10.206, 8.373, 22.547], [6.706, 8.371, 22.543], [6.697, 8.328, 20.247], [10.207, 7.12, 24.132], [4.957, 5.969, 24.549], [0.057, 6.921, 18.504], [10.208, 3.124, 22.546], [8.455, 4.32, 20.955], [3.207, 7.115, 24.123], [3.207, 8.368, 22.539], [10.208, 1.866, 24.128], [6.708, 0.399, 22.736], [6.708, 1.864, 24.131], [3.322, 3.034, 20.497], [8.373, 1.847, 20.503], [8.458, 0.717, 24.554], [1.456, 9.782, 23.025], [3.207, 1.865, 24.132], [10.077, 8.158, 20.379], [5.016, 4.385, 20.807], [8.456, 8.412, 24.499], [3.275, 8.22, 20.396], [4.956, 8.41, 24.497], [8.459, 3.158, 24.501], [4.956, 4.527, 23.029], [6.708, 5.646, 22.738], [8.457, 4.534, 23.031], [4.976, 5.2, 17.158], [1.443, 9.502, 17.152], [8.441, 9.352, 20.928], [1.459, 8.41, 24.498], [4.958, 9.781, 23.025], [4.894, 9.615, 20.881], [6.792, 3.104, 20.392], [1.459, 5.969, 24.555], [10.022, 9.476, 18.854], [6.702, 3.12, 22.55], [1.118, 2.408, 16.529], [7.044, 9.79, 13.829], [1.472, 9.413, 14.045], [6.86, 10.056, 15.705], [5.067, 1.897, 20.749], [6.477, 1.935, 18.684], [8.97, 5.593, 14.863], [5.732, 8.705, 16.306], [6.083, 3.235, 16.896], [3.702, 2.87, 13.114], [2.996, 1.79, 16.13], [4.005, 1.888, 17.709], [3.817, 5.876, 12.56], [3.406, 8.639, 16.705], [3.145, 4.398, 19.011], [6.24, 1.173, 16.054], [8.48, 0.689, 18.647], [6.581, 9.846, 18.943], [1.451, 6.934, 20.747], [10.077, 8.399, 16.824], [5.886, 5.301, 13.682], [9.679, 3.157, 14.743], [6.196, 7.116, 18.409]]}, "notes_on_the_results": {"known_limit": "Where our DFT code holds a lanthanide's 4f shell in the core, it uses pslibrary's PAW files with an added f projector. That projector was set by agreement with VASP, so a repeat in VASP isn't wholly independent. "}, "run_times": ["melt and quench of 2 cells with the learned potential PET-MAD, 64 runs (166 atoms): 2,020 to 5,031 s each on 4 vCPUs (AMD EPYC, Intel Xeon).", "r²SCAN relaxation in our DFT code, 128 runs (166 atoms): 117 to 952 s each on 16 vCPUs (AMD EPYC, Intel Xeon).", "HSE06 single point in our DFT code, 4 runs (166 atoms): 514 to 1,185 s each on 16 vCPUs (AMD EPYC, Intel Xeon)."]}